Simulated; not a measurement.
{"formula": "Tb5CuBi3", "space_group": "P-62m", "property": "magnetic ground state among collinear orders", "method": {"name": "r²SCAN+rVV10", "program": "our DFT code", "known_error": "On metals with no moment on V to Ni or in an f shell in our tests, it told rightly whether a magnet has a net moment or is an antiferromagnet in 4 of 7, gave moments to 7 of 18 that have no magnetic order, and made weak magnets' moments several times too large. Its competing phases and elements may have used any of our builds. Put on one zero, their energies agreed within 0.13 meV per atom in nine of ten, but about one magnetic run in fifty ended in another state."}, "notes": ["The moments are spins alone, and a site's is that within a sphere whose radius is about 0.4 of its atom's shortest bond.", "A label such as Tb3 counts that element's sites, in the structure's order.", "The values with spin–orbit coupling rest on a further run, with no atom moved and the spins started along c. All the others leave it out. That run, and the one without it on the same k-points, are VASP's in r²SCAN, since our DFT code can't add it with our PAW files that hold 4f electrons in the core. VASP's hold them there too.", "Tb is calculated as trivalent, with its 4f electrons held in the core, so their moment and levels are left out. Its PAW file is pslibrary's, regenerated with an added f projector that was set by agreement with VASP.", "The ground state's values with spin–orbit coupling are our DFT code's without it, plus the changes that VASP finds in r²SCAN, since our DFT code can't add it with our PAW files that hold 4f electrons in the core."], "caution": "Some of these results are doubtful; see the notes after them.", "structure": {"cell": {"a": 9.267, "c": 6.363}, "sites": [["Tb", "3f", 0.2452, 0, 0], ["Tb", "3g", 0.737, 0, 0.5], ["Tb", "4h", "1/3", "2/3", 0.2504], ["Cu", "2e", 0, 0, 0.2879], ["Bi", "3f", 0.6109, 0, 0], ["Bi", "3g", 0.3818, 0, 0.5]], "relaxed_in": "r²SCAN+rVV10", "starting_structure": "a calculated one from the Materials Project"}, "values": {"magnetic_order_without_4f_moments": "antiferromagnetic", "kind_of_order_is_decided_in_this_method": false, "net_moment_without_4f_moments_μB_per_formula_unit": 0.0, "site_moments_without_4f_moments_μB": {"Tb3": [0.16, -0.16]}, "with_spin_orbit": {"sizes_of_spin_moments_without_4f_moments_μB": {"Tb": {"from": 0.0, "to": 0.16}}}, "without_it_on_the_same_k_points": {"sizes_of_spin_moments_without_4f_moments_μB": {"Tb": {"from": 0.0, "to": 0.16}}}, "list_of_orders": [{"order": "the ground state's order (spins opposed in half of the Tb–Tb pairs at 3.20 Å and 2/3 at 5.34 Å)", "energy_meV_per_magnetic_atom": -1.9}, {"order": "spins opposed in half of the Tb–Tb pairs at 3.20 Å and all at 5.34 Å", "energy_meV_per_magnetic_atom": -1.7}, {"order": "parallel spins (0.2 μB on only half of the Tb)", "energy_meV_per_magnetic_atom": 0.0}, {"order": "parallel spins", "energy_meV_per_magnetic_atom": 0}]}, "ground_state": {"method": "r²SCAN+rVV10", "program": "our DFT code", "energy_above_hull_meV_per_atom": 29}, "notes_on_the_results": {"notes": ["By their coarse meshes of k-points, the list's energies can be several meV off.", "Its only moments lie outside the 4f shells of Tb. The real crystal's order would be set by the 4f moments, which are left out.", "The crystal's relaxation began in space group P6_3/mcm with 18 atoms in the primitive cell, and didn't keep that symmetry.", "The magnetic order is undecided, since the lowest states are too close to rank with confidence. One of them has a net moment of 1.1 μB per formula unit, and the values are for another. Spins are opposed in half of the Tb3–Tb3 pairs at 3.18 Å. DFT often gives a metal weak moments, outside its 4f shells, that the real one lacks, so this one's may not be real. In the real crystal, ordered 4f spins can induce such weak moments, and set their order.", "This is the lowest state found from 14 collinear starts. The list's distances and energies, per magnetic atom, are from rougher runs with fewer k-points, on the structure relaxed from parallel spins. With the two compared states relaxed and with the full k-points, this state lies 8.3 meV per magnetic atom below parallel spins. The list leaves out further states, from +2.0 up. The atoms that count as magnetic here are 2/5 of the Tb."]}}